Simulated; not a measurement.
{"formula": "NbSe2Br2", "space_group": "P-1", "property": "Seebeck coefficient against doping and temperature", "of": {"carriers": "electrons"}, "method": {"name": "Boltzmann equation at a constant relaxation time, on r²SCAN's bands with spin–orbit coupling and without rVV10", "program": "The DFT code and BoltzTraP2 26.3.1", "known_error": "In our only tests with gaps over 1 eV in r²SCAN, on three oxides and TiCoSb, whose gaps reach 2.2 eV, it fell short of all 14 measured coefficients, typically by a third."}, "notes": ["BoltzTraP2 interpolated the bands from 421 k-points that symmetry leaves distinct, and misses further points near the edges by about 1 meV.", "Each mass is that of one parabolic band with as many electrons and the same conductivity or Seebeck coefficient. Those are of the electrons alone, and count the undoped crystal's own among them.", "The values without an axis are for grains of all orientations side by side. In so low a symmetry the axes are the conductivity's principal ones, which are found anew at each doping and temperature.", "While one sign of carrier conducts, the coefficient depends on how the relaxation time changes with energy, and not on its length. The second set of values has scattering in proportion to the density of states, which in doped crystals missed measurements by more, nearly always falling short, and sometimes had the wrong sign.", "The highest power factor is sought among the dopings of 10¹⁷ to 10²¹ per cm³ that give the coefficient the carriers' own sign, and leave the Fermi level within 0.5 eV of the gap.", "Doping only moves the Fermi level in the static crystal's bands, which is crude at 10²¹ per cm³. Phonon drag and polarons are left out, and whether the crystal can be so doped or so heated isn't calculated.", "The remaining notes are on the crystal's structure and ground state.", "The gap in r²SCAN+rVV10 is typically 20 to 30% too narrow, by our tests."], "caution": "Some of these results are doubtful; see the notes after them.", "values": {"net_doping_per_cm3": [1e+18, 1e+19, 1e+20, 1e+21], "seebeck_coefficient_microvolt_per_K": {"300 K": [-616, -418, -225, -76], "600 K": [-700, -502, -305, -122], "900 K": [-628, -536, -340, -144]}, "seebeck_coefficient_with_scattering_by_density_of_states_microvolt_per_K": {"300 K": [-563, -366, -178, -43], "600 K": [-652, -454, -259, -89], "900 K": [-617, -500, -304, -118]}, "seebeck_coefficient_by_axis_microvolt_per_K": {"best conducting": {"300 K": [-617, -420, -227, -78], "600 K": [-702, -504, -308, -124], "900 K": [-715, -540, -342, -146]}, "second": {"300 K": [-605, -408, -214, -58], "600 K": [-678, -480, -283, -110], "900 K": [-360, -517, -324, -137]}, "third": {"300 K": [-621, -423, -236, -82], "600 K": [-713, -515, -318, -114], "900 K": [-424, -534, -342, -135]}}, "conductivity_over_relaxation_time_1e18_per_ohm_m_s": {"300 K": [0.021, 0.21, 2.0, 16], "600 K": [0.017, 0.17, 1.7, 15], "900 K": [0.018, 0.15, 1.4, 13]}, "conductivity_over_relaxation_time_by_axis_1e18_per_ohm_m_s": {"best conducting": {"300 K": [0.046, 0.46, 4.5, 37], "600 K": [0.039, 0.39, 3.9, 34], "900 K": [0.039, 0.34, 3.3, 30]}, "second": {"300 K": [0.01, 0.1, 0.98, 6.6], "600 K": [0.0074, 0.074, 0.72, 5.6], "900 K": [0.008, 0.057, 0.56, 4.7]}, "third": {"300 K": [0.0051, 0.051, 0.49, 4.7], "600 K": [0.0047, 0.047, 0.47, 4.2], "900 K": [0.006, 0.042, 0.41, 3.5]}}, "undoped_seebeck_coefficient_microvolt_per_K": {"600 K": -300, "900 K": -246}, "undoped_seebeck_coefficient_with_scattering_by_density_of_states_microvolt_per_K": {"600 K": -442, "900 K": -328}, "undoped_seebeck_coefficient_by_axis_microvolt_per_K": {"best conducting": {"600 K": -934, "900 K": -698}, "second": {"600 K": 625, "900 K": 403}, "third": {"600 K": -13, "900 K": 51}}, "undoped_conductivity_over_relaxation_time_1e18_per_ohm_m_s": {"600 K": 0.00013, "900 K": 0.0087}, "undoped_conductivity_over_relaxation_time_by_axis_1e18_per_ohm_m_s": {"best conducting": {"600 K": 0.0002, "900 K": 0.014}, "second": {"600 K": 0.00012, "900 K": 0.008}, "third": {"600 K": 6e-05, "900 K": 0.0041}}, "undoped_carriers_of_each_sign_per_cm3": {"600 K": 4600000000000000.0, "900 K": 3.9e+17}, "fermi_level_above_the_conduction_band_bottom_eV": {"300 K": [-0.12, -0.06, 0.0, 0.12], "600 K": [-0.3, -0.18, -0.06, 0.1], "900 K": [-0.49, -0.32, -0.14, 0.07]}, "conductivity_mass_in_electron_masses": {"300 K": [1.4, 1.4, 1.4, 1.7], "600 K": [1.6, 1.6, 1.7, 1.9], "900 K": [1.9, 1.9, 2.0, 2.2]}, "seebeck_mass_in_electron_masses": {"300 K": [2.6, 2.6, 2.6, 2.6], "600 K": [2.5, 2.5, 2.5, 2.3], "900 K": [2.2, 2.2, 2.2, 1.9]}, "highest_power_factor_over_relaxation_time_1e10_W_per_m_K2_s": {"300 K": 12, "600 K": 24, "900 K": 28}, "doping_at_that_power_factor_per_cm3": {"300 K": 3e+20, "600 K": 5e+20, "900 K": 6e+20}, "seebeck_coefficient_at_that_power_factor_microvolt_per_K": {"300 K": -150, "600 K": -168, "900 K": -186}, "gap_of_these_bands_eV": 1.18}, "structure": {"cell": {"a": 6.684, "b": 6.734, "c": 7.418, "alpha": 67.68, "beta": 67.97, "gamma": 60.3}, "sites": [["Nb", "2i", 0.1241, 0.2495, 0.0005], ["Se", "2i", 0.079, 0.5919, 0.6727], ["Se", "2i", 0.2573, 0.4612, 0.1351], ["Br", "2i", 0.1708, 0.9787, 0.7713], ["Br", "2i", 0.4175, 0.8503, 0.2292]], "relaxed_in": "r²SCAN+rVV10", "starting_structure": "a measured one from the Crystallography Open Database"}, "ground_state": {"method": "r²SCAN+rVV10", "program": "dft", "energy_above_hull_meV_per_atom": 0, "magnetic_order": "none"}, "notes_on_the_results": {"notes": ["The undoped crystal's own electrons and holes change the coefficient by 10 μV/K or more up to 10¹⁸ per cm³ at 900 K, and the second set's often at heavier doping and lower temperature too. Those values hang on the gap, and on giving electrons and holes the same relaxation time. r²SCAN usually makes a gap too narrow. HSE06 gives these bands a gap of 1.84 eV.", "The bands have a gap of 1.18 eV, against a gap of 1.18 eV without spin–orbit coupling.", "Within 0.3 eV of their bottom, the conduction bands have minima at a point near k = (0.06, 0.53, 0.27) (2 valleys). Here k is in the reciprocal axes of the conventional cell. Valleys with a barrier of under 15 meV between them count as one.", "The undoped values hang on the gap, and the coefficient above all on the assumption that electrons and holes have the same relaxation time. At 600 K they hold only for a perfect crystal, since a real one's defects can outnumber so few carriers. At 600 K the coefficient can be tens of μV/K off, since the sums count no state over 18 kT from the Fermi level. At 300 K the gap is too wide for the sums to give them."]}, "run_times": {"this_property": ["r²SCAN single point (10 atoms, 48 k-points): 10 s on 4 vCPUs (AMD EPYC).", "r²SCAN single point (10 atoms, 168 k-points): 14 s on 16 vCPUs (AMD EPYC).", "r²SCAN single point with band energies (10 atoms, 48 k-points, bands at 156 k-points): 11 s on 16 vCPUs (AMD EPYC).", "r²SCAN single point with band energies, 3 runs (10 atoms, 48 k-points): from 17 s (bands at 30 k-points) to 19 s (bands at 45 k-points) on 4 vCPUs (AMD EPYC), summing to 55 s.", "r²SCAN+SOC single point with band energies, 4 runs (10 atoms, 48 k-points): from 18 s (bands at 69 k-points) to 39 s (bands at 151 k-points) on 16 vCPUs (AMD EPYC), summing to 2.0 min.", "BoltzTraP2, band interpolation and Boltzmann transport (10 atoms, 8 bands, 421 irreducible k-points): 5 s on 4 vCPUs (Intel Xeon).", "BoltzTraP2, band interpolation and search for valleys (10 atoms, 8 bands, 421 irreducible k-points): 3 s on 4 vCPUs (Intel Xeon).", "Together these used 44 vCPU-minutes."]}}